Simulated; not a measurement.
{"formula": "NaBaAlS3", "space_group": "Pnma", "property": "electric field gradients and quadrupole couplings", "method": {"name": "r²SCAN", "program": "dft", "known_error": "In our tests on 74 crystals, 83 quadrupole couplings of various elements lay typically 10% from the measured ones, and within 25% four times in five, though small ones can be far off."}, "notes": ["The gradients are for atoms at rest. Vzz is the tensor's principal value of largest size. A coupling is the size of eQVzz/h, for the isotope's tabulated quadrupole moment Q (Stone, IAEA, INDC(NDS)-0833, 2021). A site's number counts its element's sites in the structure's order.", "The remaining notes are on the crystal's structure and ground state.", "The gap in r²SCAN is typically 20 to 30% too narrow, by our tests."], "caution": "Some of these results are doubtful; see the notes after them.", "structure": {"cell": {"a": 19.763, "b": 8.845, "c": 6.887}, "sites": [["Na", "4a", 0, 0, 0], ["Na", "4c", 0.102, 0.25, 0.3246], ["Ba", "8d", 0.169, 0.5104, 0.7361], ["Al", "4c", 0.3133, 0.25, 0.749], ["Al", "4c", 0.457, 0.25, 0.8924], ["S", "4c", 0.0572, 0.25, 0.7518], ["S", "4c", 0.2422, 0.25, 0.9973], ["S", "4c", 0.2488, 0.25, 0.4878], ["S", "4c", 0.4543, 0.25, 0.2169], ["S", "8d", 0.1108, 0.5575, 0.2697]], "relaxed_in": "r²SCAN", "starting_structure": "a measured one from the Crystallography Open Database"}, "values": {"sites": {"Na1": {"Vzz_1e21_V_per_m2": -0.51, "asymmetry": 0.82, "isotope": "23Na", "quadrupole_coupling_size_MHz": 1.29, "highest_NQR_line_MHz": 0.715}, "Na2": {"Vzz_1e21_V_per_m2": -0.86, "asymmetry": 0.96, "isotope": "23Na", "quadrupole_coupling_size_MHz": 2.17, "highest_NQR_line_MHz": 1.24}, "Ba": {"Vzz_1e21_V_per_m2": -6.93, "asymmetry": 0.98, "isotope": "137Ba", "quadrupole_coupling_size_MHz": 39.5, "highest_NQR_line_MHz": 22.7}, "Al1": {"Vzz_1e21_V_per_m2": 1.59, "asymmetry": 0.2, "Vzz_axis": "along b", "isotope": "27Al", "quadrupole_coupling_size_MHz": 5.64, "highest_NQR_line_MHz": 1.68}, "Al2": {"Vzz_1e21_V_per_m2": 2.12, "asymmetry": 0.99, "isotope": "27Al", "quadrupole_coupling_size_MHz": 7.51, "highest_NQR_line_MHz": 1.99}, "S1": {"Vzz_1e21_V_per_m2": 4.84, "asymmetry": 0.1, "isotope": "33S", "quadrupole_coupling_size_MHz": 8.12, "highest_NQR_line_MHz": 4.06}, "S2": {"Vzz_1e21_V_per_m2": 4.04, "asymmetry": 0.6, "isotope": "33S", "quadrupole_coupling_size_MHz": 6.78, "highest_NQR_line_MHz": 3.58}, "S3": {"Vzz_1e21_V_per_m2": 4.22, "asymmetry": 0.54, "isotope": "33S", "quadrupole_coupling_size_MHz": 7.08, "highest_NQR_line_MHz": 3.71}, "S4": {"Vzz_1e21_V_per_m2": 5.45, "asymmetry": 0.08, "isotope": "33S", "quadrupole_coupling_size_MHz": 9.15, "highest_NQR_line_MHz": 4.58}, "S5": {"Vzz_1e21_V_per_m2": -4.72, "asymmetry": 0.32, "isotope": "33S", "quadrupole_coupling_size_MHz": 7.92, "highest_NQR_line_MHz": 4.03}}}, "ground_state": {"method": "r²SCAN", "program": "dft", "energy_above_hull_meV_per_atom": 0, "magnetic_order": "none"}, "notes_on_the_results": {"notes": ["By Löwdin's projections, Al1's p orbital along the axis of Vzz holds 0.56 electrons, and the two across it 0.57 each on average; Al2's p orbital along the axis of Vzz holds 0.52 electrons, and the two across it 0.57 each on average. These counts move charge from anions to cations, so they compare only between sites with like neighbours, and to about 0.03 electron. In our tests an imbalance of under 0.2 electron followed the gradient poorly.", "Where the asymmetry is near 1, Vzz's sign and axis say little.", "The remaining notes are on the crystal's structure and ground state.", "The crystal's relaxation moved far from the starting structure."]}, "run_times": {"this_property": ["r²SCAN single point with electric field gradients (48 atoms, 40 k-points): 21 s on 16 vCPUs (AMD EPYC).", "r²SCAN single point (48 atoms, 40 k-points): 40 s on 16 vCPUs (AMD EPYC).", "Together these used 16 vCPU-minutes."]}}